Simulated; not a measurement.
{"formula": "ScN", "space_group": "Fm-3m", "property": "point defect", "of": {"defect": "N vacancy"}, "method": {"name": "DD-RSH-CAM supercell at one k-point, with the atoms relaxed from where r²SCAN left them after a search in PBEsol, and corrected for its size, with r²SCAN's changes of energy in a larger supercell of 128 atoms", "program": "VASP 6.6.1, with our DFT code for the band gap and the permittivities, and pydefect 0.10.1 for the correction", "known_error": "Seven anion vacancies' levels were 0.2 eV from measured ones on average; those tests had no larger supercell and no relaxation in the hybrid."}, "notes": ["Charges from +3 to +1 were calculated, in a supercell of 54 atoms whose images lie 9.5 Å apart. There, at one mean-value k-point, away from Γ, VASP relaxed five defect structures with PBEsol, and then, with r²SCAN, the best at each charge that the defect held. A relaxation stops, often at its first step in the second functional, once it is predicted to gain under 4 meV more in the first or 8 meV in the second, and that gain is counted. One that runs out of steps may have up to 50 meV left. The size correction (after Kumagai and Oba) uses a static permittivity of 50."], "caution": "Some of these results are doubtful; see the notes after them.", "structure": {"cell": {"a": 4.498}, "sites": [["Sc", "4a", 0, 0, 0], ["N", "4b", 0.5, 0.5, 0.5]], "relaxed_in": "r²SCAN", "starting_structure": "a measured one from the Crystallography Open Database"}, "values": {"host_band_gap_eV": 0.95, "stable_charges": [2, 1, 0], "further_charges_may_be_stable": true, "transition_levels": [{"charges": "+2/+1", "above_valence_band_eV": null, "below_conduction_band_eV": null}, {"charges": "+1/0", "above_valence_band_eV": null, "below_conduction_band_eV": null}]}, "ground_state": {"method": "r²SCAN", "program": "our DFT code", "energy_above_hull_meV_per_atom": 0, "magnetic_order": "none"}, "notes_on_the_results": {"notes": ["VASP then relaxed the perfect cell and three of the defect's structures in DD-RSH-CAM, on the same lattice. The perfect cell's atoms hardly moved. The valence-band top is the perfect cell's highest level, moved by r²SCAN's step from its k-point to the true top, and the gap of 0.9 eV is DD-RSH-CAM's by our DFT code. DD-RSH-CAM's share of exact exchange falls from 100% at short range to 10% at long range, which is the inverse of the crystal's electronic permittivity, and is half way between at 0.3 Å.", "A carrier that is widely spread in r²SCAN isn't shown to be localised in the hybrid. In so small a cell its exchange with itself and the size correction then make its level too deep, so that isn't settled.", "With r²SCAN, VASP also relaxed the states that are stable or nearly so in a larger supercell, of 128 atoms whose images lie 12.7 Å apart, and corrected them likewise. That changed their energies by −0.22 eV at +2 and −0.14 eV at +1. DD-RSH-CAM wasn't run in that cell, and its energies at those charges are given the same changes.", "As the Fermi level rises through the gap, the defect's charge goes from +2 to +1, then 0. (+2/+1) isn't settled, and came out 0.91 eV above the valence-band top and 0.04 eV below the conduction-band bottom. (+1/0) is shallow: no supercell had that charge, and a hydrogen-like model with a calculated band mass of 0.25 free-electron masses binds it by under 0.01 eV. No negative state was found to be stable in the gap.", "Counting from the valence-band top, the study from r²SCAN's energies, in HSE06's gap of 0.9 eV, has (+2/+1) not settled; (+1/0) not settled. Not all of that study's levels are settled.", "At a charge of +2, with one unpaired electron and 77% of the atoms' spin on six Sc, its 6 nearest Sc (at first 2.25 Å away) move about 0.15 Å outwards. At a charge of +1, its 6 nearest Sc (at first 2.25 Å away) move about 0.1 Å outwards.", "The defect's own relaxation in DD-RSH-CAM gained 0.01 eV at +3, 0.02 eV at +2 and 0.02 eV at +1.", "No run was made at a charge of 0, so a deeper state there isn't ruled out. No run was made at a negative charge, since the search stops where PBEsol shows no level of the defect's own for more electrons, so such a state isn't ruled out.", "The remaining notes are on the crystal's structure and ground state.", "In r²SCAN, a gap as narrow as this crystal's is often half the real one, or less."]}, "run_times": {"this_property": ["Our DFT code, r²SCAN DFPT permittivity and Born charges with their ground state (2 atoms, 10×10×10 k-mesh, 14×14×14 k-mesh for the density and further k-points of its own for the field's response): 14 s on 4 vCPUs (AMD EPYC).", "Our DFT code, RPA@r²SCAN dielectric matrix at one q-point with its ground state (2 atoms, 16 k-points, 204 empty bands, 150 eV screening cutoff): 2 s on 4 vCPUs (AMD EPYC).", "Our DFT code, DD-RSH-CAM single point (2 atoms, 9×9×9 k-mesh): 6 s on 16 vCPUs (AMD EPYC).", "Our DFT code, DD-RSH-CAM's screened stand-in single point with band energies (2 atoms, 9×9×9 k-mesh, bands at 1 k-point): 9 s on 16 vCPUs (AMD EPYC).", "Our DFT code, r²SCAN single point (2 atoms, 7×7×7 k-mesh): 4 s on 4 vCPUs (AMD EPYC).", "Our DFT code, HSE06 single point with band energies (2 atoms, 9×9×9 k-mesh, bands at 1 k-point): 7 s on 16 vCPUs (AMD EPYC).", "Our DFT code, r²SCAN single point with band energies (2 atoms, 9×9×9 k-mesh, bands at 4 k-points): 3 s on 4 vCPUs (AMD EPYC).", "Our DFT code, r²SCAN DFPT Γ-point phonons, permittivity and Born charges with their ground state (2 atoms, 10×10×10 k-mesh, 14×14×14 k-mesh for the density and further k-points of its own for the field's response): 13 s on 4 vCPUs (AMD EPYC).", "pydefect, finite-size charge corrections, 13 runs: 2 to 3 s each on 4 vCPUs, summing to 34 s.", "Its runs, timed or not, include those on the perfect crystal, and the semilocal search for the defect's structures."]}}